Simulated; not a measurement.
{"formula": "CuInF5", "space_group": "C2/c", "property": "phonon spectrum", "method": {"name": "harmonic phonons by finite displacements in r²SCAN", "program": "The DFT code for the forces and phonopy 4.13 for the interpolation, with our own scripts for the force constants and sums", "known_error": "In our tests of r²SCAN on magnetic insulators, mostly with a U, the highest optical frequency at Γ, without any longitudinal shift, was typically 1% from the measured one and at worst 35% (17 crystals), and the entropy, which lacks the spins' part, up to 22% too low (4)."}, "notes": ["The force constants are from frozen waves at 6 distinct wavevectors, on a superlattice that is at least 10 Å across.", "The LO–TO splitting is from Born charges and ε∞ found by perturbation theory with PBEsol+U, on the crystal as relaxed in PBEsol+U, with a U of 7 eV on Cu, so the longitudinal modes and the highest frequency are less sure than the rest.", "The optical frequencies at Γ are without the shift of the longitudinal modes.", "The sums over the modes are given whether or not the crystal survives to each temperature, and leave out anharmonicity, thermal expansion and the spins' part.", "An instability between the calculated wavevectors could be missed, as could a weak one to a uniform strain.", "The Debye temperature is that of a Debye spectrum with the same mean frequency, and can lie far from the usual one, which rests on the sound waves.", "The dispersion's lines are in the reciprocal axes of the conventional cell, and run from Γ up to the wave that doubles the primitive cell. A point with * is interpolated, which is least sure for the lowest branches, and can make a real mode imaginary. At ζ = 0 the longitudinal modes have their shift for that direction.", "Wavevectors q are in the reciprocal axes of the conventional cell.", "The remaining notes are on the crystal's structure and ground state.", "r²SCAN can choose the wrong magnetic order, or give one to a crystal that really has none."], "caution": "Some of these results are doubtful; see the notes after them.", "structure": {"cell": {"a": 8.337, "b": 6.993, "c": 6.89, "beta": 111.5}, "sites": [["Cu", "4a", 0, 0, 0], ["In", "4e", 0, 0.4427, 0.25], ["F", "4e", 0, 0.1229, 0.25], ["F", "8f", 0.0209, 0.3291, 0.9631], ["F", "8f", 0.2352, 0.0571, 0.6347]], "relaxed_in": "r²SCAN", "starting_structure": "a calculated one from the Alexandria database"}, "values": {"has_imaginary_modes": null, "highest_frequency_cm-1": 664, "optical_frequencies_at_gamma_cm-1": [27, 60, 86, 97, 105, 109, 131, 137, 141, 146, 152, 174, 181, 187, 203, 203, 208, 227, 235, 240, 254, 259, 270, 279, 281, 311, 314, 365, 370, 376, 387, 438, 443, 456, 529, 565, 571, 583, 586], "highest_longitudinal_frequency_at_gamma_cm-1": 664, "frequencies_at_zone_boundary_cm-1": {"q = (1/2, 1/2, 0)": [11, 64, 71, 82, 84, 89, 105, 109, 123, 129, 133, 141, 146, 154, 160, 167, 183, 196, 200, 201, 236, 237, 245, 257, 266, 283, 285, 293, 307, 337, 345, 350, 402, 410, 416, 455, 488, 530, 568, 576, 594, 600], "q = (0, 0, 1/2)": [52, 52, 73, 73, 75, 75, 95, 95, 125, 125, 134, 134, 146, 146, 160, 160, 199, 199, 210, 210, 241, 241, 243, 243, 278, 278, 288, 288, 297, 297, 367, 367, 412, 412, 438, 438, 493, 493, 582, 582, 594, 594], "q = (1/2, 1/2, 1/2)": [53, 72, 73, 82, 89, 95, 100, 100, 117, 126, 134, 138, 146, 160, 167, 170, 189, 192, 205, 214, 229, 240, 242, 242, 259, 261, 289, 305, 311, 324, 367, 379, 389, 410, 436, 439, 480, 509, 577, 578, 588, 596], "q = (1, 0, 0)": [55, 64, 64, 73, 84, 110, 112, 115, 125, 127, 141, 142, 154, 156, 167, 172, 184, 191, 207, 213, 215, 219, 243, 250, 255, 271, 273, 295, 324, 345, 366, 373, 387, 400, 452, 453, 464, 530, 569, 580, 583, 588], "q = (1, 0, 1/2)": [84, 84, 95, 95, 105, 105, 112, 112, 131, 131, 137, 137, 146, 146, 164, 164, 175, 175, 206, 206, 217, 217, 234, 234, 283, 283, 300, 300, 311, 311, 359, 359, 413, 413, 430, 430, 504, 504, 574, 574, 593, 593]}, "dispersion_cm-1": {"(ζ, 0, 0)": {"ζ = 0": [0, 0, 0, 27, 60, 86, 97, 105, 111, 131, 138, 141, 146, 152, 174, 181, 187, 203, 203, 209, 235, 240, 253, 259, 264, 270, 279, 281, 311, 314, 365, 370, 376, 387, 438, 443, 456, 529, 565, 583, 586, 664], "ζ = 1/2*": [31, 37, 42, 81, 87, 91, 92, 121, 126, 130, 136, 137, 144, 155, 159, 181, 187, 191, 197, 213, 229, 237, 249, 254, 269, 271, 286, 296, 298, 324, 360, 374, 385, 387, 425, 442, 496, 529, 569, 574, 580, 633], "ζ = 1": [55, 64, 64, 73, 84, 110, 112, 115, 125, 127, 141, 142, 154, 156, 167, 172, 184, 191, 207, 213, 215, 219, 243, 250, 255, 271, 273, 295, 324, 345, 366, 373, 387, 400, 452, 453, 464, 530, 569, 580, 583, 588]}, "(0, ζ, 0)": {"ζ = 0": [0, 0, 0, 27, 60, 86, 97, 105, 109, 137, 141, 141, 146, 174, 178, 181, 187, 203, 203, 208, 227, 235, 246, 254, 259, 270, 279, 284, 311, 332, 370, 376, 387, 438, 442, 454, 456, 529, 565, 571, 586, 587], "ζ = 1/2*": [43, 58, 65, 82, 88, 90, 96, 109, 116, 121, 132, 141, 147, 158, 170, 175, 178, 197, 210, 216, 222, 235, 243, 243, 253, 276, 283, 292, 330, 336, 346, 354, 416, 424, 450, 454, 456, 530, 569, 574, 584, 585], "ζ = 1": [55, 64, 64, 73, 84, 110, 112, 115, 125, 127, 141, 142, 154, 156, 167, 172, 184, 191, 207, 213, 215, 219, 243, 250, 255, 271, 273, 295, 324, 345, 366, 373, 387, 400, 452, 453, 464, 530, 569, 580, 583, 588]}, "(0, 0, ζ)": {"ζ = 0": [0, 0, 0, 27, 60, 86, 97, 105, 112, 131, 141, 146, 147, 152, 174, 181, 198, 203, 203, 208, 231, 235, 240, 259, 264, 270, 279, 281, 312, 314, 365, 370, 387, 438, 442, 443, 456, 541, 565, 583, 586, 602], "ζ = 1/4*": [33, 40, 45, 61, 71, 81, 102, 102, 113, 118, 131, 144, 148, 156, 156, 184, 189, 203, 210, 220, 223, 233, 246, 255, 267, 268, 278, 296, 307, 311, 355, 369, 403, 429, 434, 442, 471, 522, 575, 583, 589, 600], "ζ = 1/2": [52, 52, 73, 73, 75, 75, 95, 95, 125, 125, 134, 134, 146, 146, 160, 160, 199, 199, 210, 210, 241, 241, 243, 243, 278, 278, 288, 288, 297, 297, 367, 367, 412, 412, 438, 438, 493, 493, 582, 582, 594, 594]}}, "density_of_states": {"bin_width_cm-1": 40, "percent_of_modes": [1, 8, 12, 13, 9, 10, 9, 7, 5, 4, 6, 3, 3, 1, 9, 1, 0]}, "mean_frequency_cm-1": 263, "mean_frequency_by_element_cm-1": {"Cu": 216, "In": 182, "F": 289}, "debye_temperature_of_the_mean_frequency_K": 505, "widest_gap_cm-1": 11, "branch_groups": [{"branches": 38, "range_cm-1": [0, 554], "kinetic_energy_percent": {"F": 69, "In": 15, "Cu": 15}}, {"branches": 4, "range_cm-1": [565, 664], "kinetic_energy_percent": {"F": 90}}], "zero_point_energy_meV_per_atom": 48.9, "vibrational_free_energy_meV_per_atom": {"50 K": 49, "100 K": 46, "200 K": 32, "298 K": 9, "600 K": -100, "1000 K": -302}, "vibrational_entropy_J_per_K_mol_atoms": {"50 K": 2.5, "100 K": 7.9, "200 K": 18.2, "298 K": 26.2, "600 K": 42.1, "1000 K": 54.5}, "isochoric_heat_capacity_J_per_K_mol_atoms": {"50 K": 4.9, "100 K": 11.3, "200 K": 18.3, "298 K": 21.3, "600 K": 23.9, "1000 K": 24.5}, "isochoric_specific_heat_at_298_K_J_per_g_K": 0.544, "mean_on_site_force_constant_N_per_m": {"Cu": 243, "In": 306, "F": 124}, "rms_displacement_along_one_axis_at_298_K_Å": null, "rms_displacement_along_one_axis_at_0_K_Å": null, "rms_displacement_by_axis_at_298_K_Å": null}, "ground_state": {"method": "r²SCAN", "program": "dft", "energy_above_hull_meV_per_atom": 33, "magnetic_order": "antiferromagnetic"}, "notes_on_the_results": {"notes": ["The mode of 11 cm⁻¹ at q = (1/2, 1/2, 0) is within the calculation's noise of zero, and so might be imaginary.", "The zone's boundary is listed only where a wave doubles the cell. The softest mode there has 98% of its kinetic energy on F. F moves furthest.", "A mode at Γ or on the zone's boundary is too soft, beside the calculation's noise, to be sure of its frequency or that it's real, so the displacements are unsettled and may be far off, and the sums at 50 to 200 K are less sure than the rest.", "The forces are those of its calculated antiferromagnetic order at 0 K.", "The remaining notes are on the crystal's structure and ground state.", "Without a U, the gap in r²SCAN of a compound with moments on an open d shell can be several times too narrow."]}, "run_times": {"this_property": ["r²SCAN single point, 107 runs (spin-polarised): from 19 s (28 atoms, 72 k-points) to 61 s (56 atoms, 36 k-points) on 16 vCPUs (AMD EPYC), summing to 70 min.", "PBEsol+U single point, 2 runs (28 atoms, 24 k-points, spin-polarised): 15 to 16 s each on 4 vCPUs (AMD EPYC).", "PBEsol+U single point (28 atoms, 120 k-points, spin-polarised): 21 s on 16 vCPUs (AMD EPYC).", "PBEsol+U search for the lowest filling of the orbitals (28 atoms, 12 k-points, spin-polarised, light settings): 30 s on 4 vCPUs (AMD EPYC).", "PBEsol+U relaxation (28 atoms, 24 k-points, spin-polarised, 6 steps): 17 s on 16 vCPUs (AMD EPYC).", "PBEsol+U single point with band energies, 4 runs (28 atoms, 120 k-points, spin-polarised): from 19 s (bands at 10 k-points) to 39 s (bands at 85 k-points) on 16 vCPUs (AMD EPYC), summing to 1.9 min.", "PBEsol+U DFPT permittivity and Born charges with their ground state (28 atoms, 24 k-points, further k-points of its own for the field's response, spin-polarised): 38 s on 16 vCPUs (AMD EPYC).", "phonopy, phonon spectrum and thermal properties from given force constants (14 atoms): 5 s on 4 vCPUs (AMD EPYC).", "phonopy, phonon density of states from given force constants (14 atoms): 3 s on 4 vCPUs (AMD EPYC).", "phonopy, phonon dispersion from given force constants (14 atoms): 2 s on 4 vCPUs (AMD EPYC).", "Together these used 20 vCPU-hours."]}}